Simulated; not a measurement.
{"formula": "Ti3WB4", "space_group": "Pm", "property": "relaxed structure and formation energy", "method": {"name": "r²SCAN", "program": "dft", "known_error": "On alloys and other crystals with few anions or none in our tests, it missed measured formation enthalpies by 0.05 eV per atom and volumes by 1.5% on average. Its competing phases and elements may have used one too. Put on one zero, their energies agreed within 0.13 meV per atom in nine of ten, but about one magnetic run in fifty ended in another state."}, "notes": ["A learned potential took the relaxation's first steps, and DFT finished it. No distortion of lower symmetry was looked for, except any that an order of spins or orbitals brings, so the crystal may be unstable against one.", "The values with spin–orbit coupling rest on a further run, with no atom moved. All the others leave it out.", "The hull is built from a list of measured and predicted phases of these elements, in the same method. Most of those were relaxed by a learned potential and then loosely by DFT, which in a few left the potential's cell as it was.", "In our tests the cohesive energies of 22 transition metals missed by 0.4 eV per atom on average, and a compound carries its elements' errors in proportion.", "The states at the Fermi level are averaged over about 0.1 eV.", "A label such as Ti1 counts that element's sites, in the structure's order.", "The formation energy is relative to ω-Ti (lower in r²SCAN than its usual form), bcc W and α-rhombohedral B.", "Our list of phases has no other structure of this formula, so none was compared."], "values": {"formation_energy_eV_per_atom": -0.874, "energy_above_hull_meV_per_atom": 0, "cohesive_energy_eV_per_atom": 6.72, "band_gap_eV": 0.0, "states_at_fermi_level_per_eV_per_atom": 0.38, "unenhanced_sommerfeld_coefficient_mJ_per_K2_per_mol_of_atoms": 0.9, "density_g_per_cm3": 7.4, "volume_Å3_per_atom": 10.39, "magnetic_order": "none", "formation_energy_with_spin_orbit_eV_per_atom": -0.868, "band_gap_with_spin_orbit_eV": 0.0, "states_at_fermi_level_with_spin_orbit_per_eV_per_atom": 0.38, "dimensions_of_bonding": 3, "is_polar": true, "nearest_neighbours_Å": {"B–B": 1.82, "Ti–B": 2.32, "W–B": 2.32}, "neighbours": {"Ti1": "7 B at 2.32 to 2.52 Å, 2 W at 2.84 Å and 8 Ti at 2.86 to 3.26 Å", "Ti2": "7 B at 2.33 to 2.49 Å, 6 Ti at 2.83 to 3.26 Å and 4 W (2 at 2.86 and 2 at 2.88 Å)", "Ti3": "7 B at 2.33 to 2.53 Å, 8 Ti at 2.83 to 3.05 Å and 2 W at 3.21 and 3.23 Å", "W": "7 B at 2.32 to 2.52 Å, 8 Ti at 2.84 to 3.23 Å and 2 W at 3.05 Å", "B1, B2 and B3": "2 B at 1.82 Å (113 to 114° apart), 5 Ti at 2.32 to 2.52 Å and 2 W at 2.32 to 2.52 Å", "B4": "2 B at 1.82 Å (113° apart), 1 W at 2.34 Å and 6 Ti (3 at 2.34, 2 at 2.35 and 1 at 2.53 Å)"}, "lowest_mixture_of_other_formulas": [{"formula": "Ti3B4", "space_group": "Immm", "share_of_atoms": 0.656, "formation_energy_eV_per_atom": -0.993, "structure_is_from": "the Materials Project"}, {"formula": "TiB2", "space_group": "P6/mmm", "share_of_atoms": 0.188, "formation_energy_eV_per_atom": -1.115, "structure_is_from": "the Materials Project"}, {"formula": "TiW4", "space_group": "R-3m", "share_of_atoms": 0.156, "formation_energy_eV_per_atom": -0.085, "structure_is_from": "our own calculations"}], "energy_above_that_mixture_meV_per_atom": 0}, "structure": {"cell": {"a": 4.536, "b": 3.045, "c": 6.019, "beta": 90.39}, "sites": [["Ti", "1a", 0, 0, 0], ["Ti", "1a", 0.26, 0, 0.4964], ["Ti", "1b", 0.5042, 0.5, 0.849], ["W", "1b", 0.7563, 0.5, 0.3516], ["B", "1a", 0.479, 0, 0.1434], ["B", "1a", 0.7754, 0, 0.6415], ["B", "1b", 0.2756, 0.5, 0.204], ["B", "1b", 0.9809, 0.5, 0.7019]], "relaxed_in": "r²SCAN", "before_relaxation": {"source": "a guess, made by putting other elements into another crystal's structure, and relaxing or resizing it with learned potentials", "space_group": "Pm", "cell": {"a": 4.522, "b": 3.053, "c": 6.03, "beta": 90.24}, "sites": [["Ti", "1a", 0, 0, 0], ["Ti", "1a", 0.2587, 0, 0.4987], ["Ti", "1b", 0.5023, 0.5, 0.8502], ["W", "1b", 0.7579, 0.5, 0.3517], ["B", "1a", 0.4799, 0, 0.1449], ["B", "1a", 0.7756, 0, 0.6422], ["B", "1b", 0.2755, 0.5, 0.2077], ["B", "1b", 0.9837, 0.5, 0.7033]]}}, "notes_on_the_results": {"notes": ["The relaxed crystal is itself among the listed phases, one built by analogy with a form of Ti₃MoB₄.", "No lower state came from starting with parallel spins."]}, "run_times": {"relaxation_and_ground_state": ["The learned potential PET-MAD, first guess at the structure, which DFT may not use (8 atoms): 12 s on 4 vCPUs (AMD EPYC).", "r²SCAN single point, 4 runs (8 atoms): from 11 s (360 k-points, light settings) to 20 s (360 k-points, spin-polarised, light settings) on 4 vCPUs (AMD EPYC), summing to 62 s.", "r²SCAN single point (8 atoms, 1,008 k-points): 12 s on 16 vCPUs (AMD EPYC).", "r²SCAN relaxation (8 atoms, 420 k-points, 6 steps): 13 s on 16 vCPUs (AMD EPYC).", "r²SCAN single point with band energies (8 atoms, 540 k-points, bands at 680 k-points): 13 s on 16 vCPUs (AMD EPYC).", "r²SCAN single point with density of states (8 atoms, 252 k-points, 2,016-point k-mesh for the density of states): 11 s on 16 vCPUs (AMD EPYC).", "r²SCAN+SOC single point with density of states (8 atoms, 252 k-points, 2,016-point k-mesh for the density of states): 41 s on 16 vCPUs (AMD EPYC).", "Together these used 29 vCPU-minutes."]}}